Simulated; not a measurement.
{"formula": "NdTe2", "space_group": "P4/nmm", "property": "relaxed structure and ground state", "method": {"name": "PBE", "program": "our DFT code", "in_general": "The crystal is relaxed with density functional theory in our DFT code, a plane-wave PAW code, using PBE, a GGA functional, with spin. DFT starts from a learned potential's guess (PET-MAD or PET-OMat) where that lies near the starting structure, and from the starting structure too where the guess goes far. A few collinear magnetic orders are tried wherever a moment survives, and the relaxation keeps the starting symmetry unless such an order lowers it. All this is at 0 K, for perfectly ordered crystals, without zero-point energy, spin–orbit coupling, a Hubbard U or long-range dispersion forces.", "caveats": ["Holding 4f in the core can leave false steps in formation energy against La and Lu, which keep it in the valence. We haven't measured them in PBE. A frozen 4f shell overstates the lanthanides' contraction. In our r²SCAN tests against measured cells, insulators' volumes were typically 2% too large with Pr or Nd and 1 to 2% too small with Dy to Tm, against 0.5% too large with Y, La or Lu.", "Our PAW files hold the 4f electrons of Nd in the core, as those of a trivalent ion, so its 4f moments and levels are left out unless a method treats that shell by name."]}, "notes": ["Nd is calculated as trivalent, with its 4f electrons held in the core, so their moment and levels are left out. Its PAW file is pslibrary's, regenerated by Quantum ESPRESSO 7.5's atomic code with an added f projector that was set by agreement with VASP.", "Holding 4f in the core can leave false steps in formation energy against La and Lu, which keep it in the valence. We haven't measured them in PBE. A frozen 4f shell overstates the lanthanides' contraction. In our r²SCAN tests against measured cells, insulators' volumes were typically 2% too large with Pr or Nd and 1 to 2% too small with Dy to Tm, against 0.5% too large with Y, La or Lu."], "structure": {"origin_choice": 2, "cell": {"a": 4.519, "c": 9.153}, "sites": [["Nd", "2c", 0.25, 0.25, 0.2711], ["Te", "2a", 0.75, 0.25, 0], ["Te", "2c", 0.25, 0.25, 0.6299]], "relaxed_in": "PBE", "starting_structure": "a calculated one from the Materials Project", "before_relaxation": {"space_group": "P4/nmm", "origin_choice": 2, "cell": {"a": 4.514, "c": 9.171}, "sites": [["Nd", "2c", 0.25, 0.25, 0.2721], ["Te", "2a", 0.75, 0.25, 0], ["Te", "2c", 0.25, 0.25, 0.6297]]}}, "values": {"volume_Å3_per_atom": 31.15, "density_g_per_cm3": 7.1, "formation_energy_eV_per_atom": -1.257, "band_gap_eV": 0.0, "magnetic_order_without_4f_moments": "none"}, "notes_on_the_results": {"notes": ["Relaxed NdTe₂: space group P4/nmm, 6 atoms in the primitive cell, 31.15 Å³ per atom, 7.10 g/cm³", "Neighbours: Nd has 9 Te (1 at 3.28, 4 at 3.32 and 4 at 3.36 Å). Te1 has 4 Te at 3.20 Å and 4 Nd at 3.36 Å. Te2 has 5 Nd (1 at 3.28 and 4 at 3.32 Å).", "Formation energy: −1.257 eV per atom, from double hcp Nd (space group P6_3/mmc) and trigonal Te (space group P3_121).", "Magnetism: no moments. No lower state came from starting with parallel spins. Nd's 4f moment is left out, since its 4f electrons are held in the core.", "Band gap (PBE): none, so it is a metal. The density of states at the Fermi level, averaged over about 0.1 eV, is 0.20 per eV per atom."]}, "run_times": {"this_calculation": ["The learned potential PET-OMat, first guess at the structure, which DFT may not use (6 atoms): 10 s on 4 vCPUs (AMD EPYC).", "Our DFT code, PBE single point, 5 runs (6 atoms): from 3 s (192 k-points, light settings) to 8 s (192 k-points, spin-polarised, light settings) on 4 vCPUs (AMD EPYC), summing to 28 s.", "Our DFT code, PBE relaxation, 2 runs (6 atoms): 16 s (196 k-points, 5 steps) and 23 s (486 k-points, 4 steps) on 4 vCPUs (AMD EPYC).", "Our DFT code, PBE single point with band energies (6 atoms, 216 k-points, bands at 126 k-points): 11 s on 4 vCPUs (AMD EPYC).", "Together these used 5.9 vCPU-minutes."]}}